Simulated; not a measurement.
{"formula": "CaNi4In", "space_group": "F-43m", "property": "relaxed structure and formation energy", "method": {"name": "r²SCAN", "program": "dft", "known_error": "On magnetic metals in our tests, it missed measured formation enthalpies by 0.08 eV per atom and volumes by 2% on average. Its competing phases and elements may have used any of our builds. Put on one zero, their energies agreed within 0.13 meV per atom in nine of ten, but about one magnetic run in fifty ended in another state."}, "notes": ["A learned potential took the relaxation's first steps, and DFT finished it. No distortion of lower symmetry was looked for, except any that an order of spins or orbitals brings, so the crystal may be unstable against one.", "The hull is built from a list of measured and predicted phases of these elements, in the same method. Most of those were relaxed by a learned potential and then loosely by DFT, which in a few left the potential's cell as it was.", "In our tests the cohesive energies of 22 transition metals missed by 0.4 eV per atom on average, and a compound carries its elements' errors in proportion.", "The states at the Fermi level are averaged over about 0.1 eV.", "The formation energy is relative to fcc Ca, ferromagnetic fcc Ni and tetragonal In.", "Our list of phases has no other structure of this formula, so none was compared."], "caution": "Some of these results are doubtful; see the notes after them.", "structure": {"cell": {"a": 6.978}, "sites": [["Ca", "4a", 0, 0, 0], ["Ni", "16e", 0.6239, 0.6239, 0.6239], ["In", "4c", 0.25, 0.25, 0.25]], "relaxed_in": "r²SCAN", "before_relaxation": {"source": "a calculated one from the Open Quantum Materials Database", "space_group": "F-43m", "cell": {"a": 7.031}, "sites": [["Ca", "4a", 0, 0, 0], ["Ni", "16e", 0.6241, 0.6241, 0.6241], ["In", "4c", 0.25, 0.25, 0.25]]}}, "values": {"formation_energy_eV_per_atom": -0.173, "energy_above_hull_meV_per_atom": 22, "cohesive_energy_eV_per_atom": 4.02, "band_gap_eV": 0.0, "states_at_fermi_level_per_eV_per_atom": 0.59, "unenhanced_sommerfeld_coefficient_mJ_per_K2_per_mol_of_atoms": 1.39, "density_g_per_cm3": 7.62, "volume_Å3_per_atom": 14.16, "magnetic_order": "ferromagnetic", "kind_of_order_is_decided_in_this_method": false, "net_moment_μB_per_formula_unit": 0.62, "dimensions_of_bonding": 3, "is_polar": false, "nearest_neighbours_Å": {"Ni–Ni": 2.45, "Ni–In": 2.89, "Ca–Ni": 2.9}, "neighbours": {"Ca": "12 Ni at 2.90 Å and 4 In at 3.02 Å", "Ni": "6 Ni (3 at 2.45 and 3 at 2.49 Å), 3 In at 2.89 Å and 3 Ca at 2.90 Å [icosahedron]", "In": "12 Ni at 2.89 Å and 4 Ca at 3.02 Å"}, "lowest_mixture_of_other_formulas": [{"formula": "Ni", "share_of_atoms": 0.667}, {"formula": "CaIn", "space_group": "I4/mmm", "share_of_atoms": 0.333, "formation_energy_eV_per_atom": -0.586, "structure_is_from": "the Materials Project"}], "energy_above_that_mixture_meV_per_atom": 22}, "notes_on_the_results": {"notes": ["The relaxed crystal is itself among the listed phases, one from OQMD.", "The magnetic order is undecided, since the lowest states are too close to rank with confidence. DFT often gives a metal weak moments that the real one lacks, so this one's may not be real."]}, "run_times": {"relaxation_and_ground_state": ["The learned potential PET-OMat, first guess at the structure, which DFT may not use (6 atoms): 8 s on 4 vCPUs (AMD EPYC).", "r²SCAN single point, 9 runs: from 5 s (6 atoms, 8×8×8 k-mesh, light settings) to 33 s (6 atoms, 8×8×8 k-mesh, spin-polarised, light settings) on 4 vCPUs (AMD EPYC), summing to 2.6 min.", "r²SCAN single point (12 atoms, 256 k-points, spin-polarised, light settings): 11 s on 16 vCPUs (AMD EPYC).", "r²SCAN relaxation (6 atoms, 432 k-points, spin-polarised, 5 steps): 14 s on 4 vCPUs (AMD EPYC).", "r²SCAN single point with band energies (6 atoms, 1,024 k-points, bands at 96 k-points, spin-polarised): 30 s on 4 vCPUs (AMD EPYC).", "Together these used 17 vCPU-minutes."]}}